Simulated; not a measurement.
{"formula": "Na3InPa2Te6", "space_group": "C2/m", "property": "orbital make-up of the electronic states", "method": {"name": "r²SCAN+rVV10, with Löwdin's projections of the states", "program": "our DFT code", "known_error": "In our tests on 61 crystals, our DFT code and VASP agreed within 0.05 eV on a centre and 1 point on a share nine times in ten, but another choice of orbitals often changes a share by 10 to 60% of itself, and typically moves a centre by 0.1 eV, or by 0.3 for an early metal's d and 0.7 for a metal's p."}, "notes": ["Our DFT code projects the states on free atoms' orbitals, made orthogonal by Löwdin's method, and our own script averages over energy, so counts and shares are approximate.", "A shell's centre is the mean energy of the middle 80% of its filled states, over all its element's atoms, and its marks are the means around their 10% and 90% points. Its count includes its share of the bonds, so a formally empty shell has one too.", "In reality the 5f states of Pa are much changed by spin–orbit coupling and by correlation, which are left out, so their figures are only a rough guide.", "The shares of the highest filled and the lowest empty state are means over any states that are degenerate with them. Those within 0.3 eV can differ, since a flatter band nearby can outweigh that state.", "The rest of the states lies in shells that aren't named, such as most elements' outer s, or in no orbital, as between the atoms. Most metals' empty p shells aren't projected on, so their neighbours' counts and shares take in part of that weight.", "The d shell of Pa is wide enough to take in part of the neighbours' states, so its weight in the filled states can be too high.", "These states are calculated without spin–orbit coupling, which would split In 5p and Te 5p.", "The remaining notes are on the crystal's structure and ground state.", "Few compounds of Pa have been made, so a missing competing phase is likelier than usual.", "A partly filled 5f shell has several states in r²SCAN, and a calculation can end in one that is up to 0.1 eV per atom above the lowest, with another gap and another ranking of the magnetic orders.", "r²SCAN+rVV10 can choose the wrong magnetic order, or give one to a crystal that really has none."], "caution": "The crystal's structure or ground state is in some doubt; see the notes after the results.", "values": {"filled_shells": {"In 5s": {"electrons_per_atom": 1.8, "centre_eV": -3.28, "lower_mark_eV": -5.7, "upper_mark_eV": -0.3}, "In 5p": {"electrons_per_atom": 1.3, "centre_eV": null, "lower_mark_eV": null, "upper_mark_eV": -2.0}, "Pa 6d": {"electrons_per_atom": 2.5, "centre_eV": null, "lower_mark_eV": null, "upper_mark_eV": -1.5}, "Pa 5f": {"electrons_per_atom": 1.8, "centre_eV": -1.05, "lower_mark_eV": -2.9, "upper_mark_eV": -0.4}, "Te 5s": {"electrons_per_atom": 1.7, "centre_eV": -11.17, "lower_mark_eV": -11.7, "upper_mark_eV": -9.9}, "Te 5p": {"electrons_per_atom": 4.5, "centre_eV": -2.77, "lower_mark_eV": -4.2, "upper_mark_eV": -1.6}}, "shares_within_0.3_eV_of_the_valence_band_top_percent": {"Te 5p": 32, "In 5s": 30, "Pa 6d": 17, "Pa 5f": 16, "Te 5s": 1, "the rest": 3}, "shares_within_0.3_eV_of_the_conduction_band_bottom_percent": {"Pa 5f": 78, "Pa 6d": 14, "Te 5p": 4, "In 5p": 1, "the rest": 3}, "shares_of_the_highest_filled_state_percent": {"Te 5p": 34, "In 5s": 31, "Pa 6d": 17, "Pa 5f": 14, "Te 5s": 1, "the rest": 2}, "shares_of_the_lowest_empty_state_percent": {"Pa 5f": 81, "Pa 6d": 13, "Te 5p": 2, "In 5p": 1, "the rest": 2}}, "structure": {"cell": {"a": 19.422, "b": 4.507, "c": 9.175, "beta": 100.15}, "sites": [["Na", "2a", 0, 0, 0], ["Na", "4i", 0.3444, 0, 0.6574], ["In", "2c", 0, 0, 0.5], ["Pa", "4i", 0.3364, 0, 0.1648], ["Te", "4i", 0.1703, 0, 0.079], ["Te", "4i", 0.1732, 0, 0.6088], ["Te", "4i", 0.4901, 0, 0.2376]], "relaxed_in": "r²SCAN+rVV10", "starting_structure": "a calculated one from the Alexandria database"}, "ground_state": {"method": "r²SCAN+rVV10", "program": "our DFT code", "energy_above_hull_meV_per_atom": 56, "magnetic_order": "antiferromagnetic"}, "notes_on_the_results": {"notes": ["Part of In 5p lies far down, among the s bands, which pull its lower mark down to −11.0 eV, and can pull its centre too, which comes out at −4.21 eV, so neither is given as a value.", "Part of Pa 6d lies far down, among the s bands, which pull its lower mark down to −10.9 eV, and can pull its centre too, which comes out at −3.94 eV, so neither is given as a value.", "Energies are from the valence-band top, and states are counted down to −12 eV, or −17 for In 5s, In 5p, Pa 6d, Te 5s and Te 5p. A shell may have gaps between its marks, so its centre is a mean and needn't be a level. Weight in a distant band can pull a mark far out, and the centre too.", "The remaining notes are on the crystal's structure and ground state.", "The ground state's moments on protactinium are the spins alone, without the orbital moments that spin–orbit coupling brings. The real moments on protactinium, and their order, may be quite different, or they may vanish.", "The ground state's band edges weren't searched for again with spin–orbit coupling, so its gap with that may be too wide.", "In r²SCAN+rVV10, a gap as narrow as this crystal's is often half the real one, or less."]}, "run_times": {"this_property": ["Our DFT code, r²SCAN+rVV10 single point with density of states, with its SCF unconverged (24 atoms, 48 k-points, 252-point k-mesh for the density of states, spin-polarised): 18 min on 16 vCPUs (Intel Xeon).", "Our DFT code, r²SCAN+rVV10 single point with density of states (24 atoms, 48 k-points, 252-point k-mesh for the density of states, spin-polarised): 26 min on 32 vCPUs (Intel Xeon).", "Together these used 19 vCPU-hours."]}}